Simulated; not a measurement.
{"series": "on several surfaces: In(acac)₃ binds at X–H and loses acac as Hacac", "what_changes": "the surface", "about": "These values are gathered from the members' own records, and the series may have further members that aren't given here. A pair of members is compared in the methods that have both. The methods disagree on it if two put it in opposite orders, each by more than any stated margin, and it's otherwise too close to tell if one is within that margin. Signs are counted likewise. A percentage is null where the mean size is within the margin. Agreement between methods doesn't show that they're right.", "quantities": [{"quantity": "the barrier from the lowest earlier minimum on the surface to the saddle, in eV", "methods_and_checks": ["Plane-wave PAW DFT on slabs in the DFT code, with no zero-point terms. A learned potential proposed the structures, r²SCAN+rVV10 converged them, and any other method is a single point on those. This sort of step missed our check against measurements. Against 4 measured apparent activation energies, of silanes with silica's OH and of water with Al–CH₃, with zero-point terms added, r²SCAN+rVV10 was off by 0.27 eV on average (31% of their mean size), and too low in 2. On the same structures the error was 0.26 eV (30%) in HSE06-D3(BJ), 0.28 eV (33%) in rev-vdW-DF2, 0.48 eV (56%) in RPBE. Of 5 differences over 0.3 eV between those cases, r²SCAN+rVV10 had the right sign in 3, and was off by 0.45 eV (55%) on average. One reference was measured in supercritical CO₂, and one is our slope through two measured rates. No barrier of a metal precursor, or on a nitride, was checked. As a rough test of energies, one molecule's ligand exchanges in r²SCAN+rVV10 released this share of a whole cycle's measured heat, which includes the film's condensation: 72% for Al₂O₃. RPBE has no dispersion term, so can put a state that dispersion binds, as it does a large adsorbed molecule, far too high. The methods' agreement is therefore also counted without it."], "members": [{"member": "amorphous InGaZnO₄ with 6.9 OH per nm²", "note": "Its own record lists a doubt. It lies at whichever site of one amorphous patch its own search chose, so a difference from another member can be that of their sites.", "r²SCAN+rVV10": 0.61, "HSE06-D3(BJ)": 0.73, "rev-vdW-DF2": 0.62, "RPBE": 1.01, "ωB97M-V": 0.58}, {"member": "hydroxylated bixbyite In₂O₃(111), with 3.4 bridging OH per nm²", "note": "Its own record lists a doubt. Its largest rise ends at a product far above its lowest.", "r²SCAN+rVV10": 0.62, "HSE06-D3(BJ)": 0.55, "rev-vdW-DF2": 0.47, "RPBE": 0.46, "ωB97M-V": 0.59}, {"member": "hydroxylated rutile SnO₂(110), with 4.7 terminal OH and 4.7 bridging OH per nm²", "note": "Its own record lists a doubt. Its saddle is very loose, or another motion's.", "r²SCAN+rVV10": 0.21, "HSE06-D3(BJ)": 0.21, "rev-vdW-DF2": 0.22, "RPBE": 0.23}, {"member": "hydroxylated wurtzite ZnO(0001), with 5.6 bridging OH per nm²", "note": "Its own record lists a doubt. Its path starts with a bond already parted, so its barrier may be only a later part's.", "r²SCAN+rVV10": 1.0, "HSE06-D3(BJ)": 1.09, "rev-vdW-DF2": 0.85, "RPBE": 0.85, "ωB97M-V": 1.02}, {"member": "hydroxylated β-Ga₂O₃(010), with 5.8 terminal OH and 5.8 bridging OH per nm²", "note": "Its own record lists a doubt.", "r²SCAN+rVV10": 0.65, "HSE06-D3(BJ)": 0.68, "rev-vdW-DF2": 0.55, "RPBE": 0.67, "ωB97M-V": 0.7}], "agreement": {"margin": 0.03, "all methods but RPBE": {"on_each_member's_sign": {"agree": 5, "disagree": 0}, "on_each_pair's_order": {"agree": 7, "disagree": 1, "too_close_to_tell": 2}}, "all methods": {"on_each_member's_sign": {"agree": 5, "disagree": 0}, "on_each_pair's_order": {"agree": 6, "disagree": 2, "too_close_to_tell": 2}}, "HSE06-D3(BJ) against r²SCAN+rVV10": {"on_each_member's_sign": {"agree": 5, "disagree": 0}, "on_each_pair's_order": {"agree": 7, "disagree": 1, "too_close_to_tell": 2}, "mean_difference": 0.034, "mean_absolute_difference_as_percent_of_the_mean_size": 10.0, "mean_absolute_difference_in_changes_between_members_as_percent_of_their_mean_size": 29.0}, "rev-vdW-DF2 against r²SCAN+rVV10": {"on_each_member's_sign": {"agree": 5, "disagree": 0}, "on_each_pair's_order": {"agree": 7, "disagree": 1, "too_close_to_tell": 2}, "mean_difference": -0.076, "mean_absolute_difference_as_percent_of_the_mean_size": 13.6, "mean_absolute_difference_in_changes_between_members_as_percent_of_their_mean_size": 29.6}, "ωB97M-V against r²SCAN+rVV10": {"on_each_member's_sign": {"agree": 4, "disagree": 0}, "on_each_pair's_order": {"agree": 4, "disagree": 0, "too_close_to_tell": 2}, "mean_difference": 0.0025, "mean_absolute_difference_as_percent_of_the_mean_size": 4.5, "mean_absolute_difference_in_changes_between_members_as_percent_of_their_mean_size": 24.2}, "RPBE against r²SCAN+rVV10": {"on_each_member's_sign": {"agree": 5, "disagree": 0}, "on_each_pair's_order": {"agree": 6, "disagree": 2, "too_close_to_tell": 2}, "mean_difference": 0.026, "mean_absolute_difference_as_percent_of_the_mean_size": 24.3, "mean_absolute_difference_in_changes_between_members_as_percent_of_their_mean_size": 79.6}}}, {"quantity": "the largest rise on the whole way from the reactants to the products, any desorption included, in eV", "methods_and_checks": ["Plane-wave PAW DFT on slabs in the DFT code, with no zero-point terms. A learned potential proposed the structures, r²SCAN+rVV10 converged them, and any other method is a single point on those. This sort of step missed our check against measurements. Against 4 measured apparent activation energies, of silanes with silica's OH and of water with Al–CH₃, with zero-point terms added, r²SCAN+rVV10 was off by 0.27 eV on average (31% of their mean size), and too low in 2. On the same structures the error was 0.26 eV (30%) in HSE06-D3(BJ), 0.28 eV (33%) in rev-vdW-DF2, 0.48 eV (56%) in RPBE. Of 5 differences over 0.3 eV between those cases, r²SCAN+rVV10 had the right sign in 3, and was off by 0.45 eV (55%) on average. One reference was measured in supercritical CO₂, and one is our slope through two measured rates. No barrier of a metal precursor, or on a nitride, was checked. As a rough test of energies, one molecule's ligand exchanges in r²SCAN+rVV10 released this share of a whole cycle's measured heat, which includes the film's condensation: 72% for Al₂O₃. RPBE has no dispersion term, so can put a state that dispersion binds, as it does a large adsorbed molecule, far too high. The methods' agreement is therefore also counted without it."], "members": [{"member": "amorphous InGaZnO₄ with 6.9 OH per nm²", "note": "Its own record lists a doubt. It lies at whichever site of one amorphous patch its own search chose, so a difference from another member can be that of their sites.", "r²SCAN+rVV10": 0.88, "HSE06-D3(BJ)": 0.74, "rev-vdW-DF2": 0.62, "RPBE": 2.15, "ωB97M-V": 0.88}, {"member": "hydroxylated bixbyite In₂O₃(111), with 3.4 bridging OH per nm²", "note": "Its own record lists a doubt. Its largest rise ends at a product far above its lowest.", "r²SCAN+rVV10": 1.63, "HSE06-D3(BJ)": 1.41, "rev-vdW-DF2": 1.15, "RPBE": 1.75, "ωB97M-V": 1.72}, {"member": "hydroxylated rutile SnO₂(110), with 4.7 terminal OH and 4.7 bridging OH per nm²", "note": "Its own record lists a doubt.", "r²SCAN+rVV10": 0.91, "HSE06-D3(BJ)": 0.81, "rev-vdW-DF2": 0.71, "RPBE": 1.48}, {"member": "hydroxylated wurtzite ZnO(0001), with 5.6 bridging OH per nm²", "note": "Its own record lists a doubt. Its path starts with a bond already parted, so its barrier may be only a later part's.", "r²SCAN+rVV10": 2.11, "HSE06-D3(BJ)": 2.04, "rev-vdW-DF2": 1.65, "RPBE": 1.7, "ωB97M-V": 2.22}, {"member": "hydroxylated β-Ga₂O₃(010), with 5.8 terminal OH and 5.8 bridging OH per nm²", "note": "Its own record lists a doubt.", "r²SCAN+rVV10": 1.4, "HSE06-D3(BJ)": 1.19, "rev-vdW-DF2": 0.97, "RPBE": 2.09, "ωB97M-V": 1.55}], "agreement": {"margin": 0.03, "all methods but RPBE": {"on_each_member's_sign": {"agree": 5, "disagree": 0}, "on_each_pair's_order": {"agree": 9, "disagree": 0, "too_close_to_tell": 1}}, "all methods": {"on_each_member's_sign": {"agree": 5, "disagree": 0}, "on_each_pair's_order": {"agree": 3, "disagree": 7}}, "HSE06-D3(BJ) against r²SCAN+rVV10": {"on_each_member's_sign": {"agree": 5, "disagree": 0}, "on_each_pair's_order": {"agree": 9, "disagree": 0, "too_close_to_tell": 1}, "mean_difference": -0.148, "mean_absolute_difference_as_percent_of_the_mean_size": 10.7, "mean_absolute_difference_in_changes_between_members_as_percent_of_their_mean_size": 12.9}, "rev-vdW-DF2 against r²SCAN+rVV10": {"on_each_member's_sign": {"agree": 5, "disagree": 0}, "on_each_pair's_order": {"agree": 9, "disagree": 0, "too_close_to_tell": 1}, "mean_difference": -0.366, "mean_absolute_difference_as_percent_of_the_mean_size": 26.4, "mean_absolute_difference_in_changes_between_members_as_percent_of_their_mean_size": 23.9}, "ωB97M-V against r²SCAN+rVV10": {"on_each_member's_sign": {"agree": 4, "disagree": 0}, "on_each_pair's_order": {"agree": 6, "disagree": 0}, "mean_difference": 0.0875, "mean_absolute_difference_as_percent_of_the_mean_size": 5.8, "mean_absolute_difference_in_changes_between_members_as_percent_of_their_mean_size": 12.0}, "RPBE against r²SCAN+rVV10": {"on_each_member's_sign": {"agree": 5, "disagree": 0}, "on_each_pair's_order": {"agree": 3, "disagree": 6, "too_close_to_tell": 1}, "mean_difference": 0.448, "mean_absolute_difference_as_percent_of_the_mean_size": 44.2, "mean_absolute_difference_in_changes_between_members_as_percent_of_their_mean_size": 123.6}}}, {"quantity": "the saddle's energy from the gas, in eV", "methods_and_checks": ["Plane-wave PAW DFT on slabs in the DFT code, with no zero-point terms. A learned potential proposed the structures, r²SCAN+rVV10 converged them, and any other method is a single point on those. This sort of step missed our check against measurements. Against 4 measured apparent activation energies, of silanes with silica's OH and of water with Al–CH₃, with zero-point terms added, r²SCAN+rVV10 was off by 0.27 eV on average (31% of their mean size), and too low in 2. On the same structures the error was 0.26 eV (30%) in HSE06-D3(BJ), 0.28 eV (33%) in rev-vdW-DF2, 0.48 eV (56%) in RPBE. Of 5 differences over 0.3 eV between those cases, r²SCAN+rVV10 had the right sign in 3, and was off by 0.45 eV (55%) on average. One reference was measured in supercritical CO₂, and one is our slope through two measured rates. No barrier of a metal precursor, or on a nitride, was checked. As a rough test of energies, one molecule's ligand exchanges in r²SCAN+rVV10 released this share of a whole cycle's measured heat, which includes the film's condensation: 72% for Al₂O₃. RPBE has no dispersion term, so can put a state that dispersion binds, as it does a large adsorbed molecule, far too high. The methods' agreement is therefore also counted without it."], "members": [{"member": "amorphous InGaZnO₄ with 6.9 OH per nm²", "note": "Its own record lists a doubt. It lies at whichever site of one amorphous patch its own search chose, so a difference from another member can be that of their sites.", "r²SCAN+rVV10": -1.36, "HSE06-D3(BJ)": -1.21, "rev-vdW-DF2": -0.97, "RPBE": 2.15, "ωB97M-V": -1.42}, {"member": "hydroxylated bixbyite In₂O₃(111), with 3.4 bridging OH per nm²", "note": "Its own record lists a doubt. Its largest rise ends at a product far above its lowest.", "r²SCAN+rVV10": -1.41, "HSE06-D3(BJ)": -1.52, "rev-vdW-DF2": -1.01, "RPBE": 1.75, "ωB97M-V": -1.55}, {"member": "hydroxylated rutile SnO₂(110), with 4.7 terminal OH and 4.7 bridging OH per nm²", "note": "Its own record lists a doubt. Its saddle is very loose, or another motion's.", "r²SCAN+rVV10": -1.31, "HSE06-D3(BJ)": -1.37, "rev-vdW-DF2": -0.93, "RPBE": 1.48}, {"member": "hydroxylated wurtzite ZnO(0001), with 5.6 bridging OH per nm²", "note": "Its own record lists a doubt. Its path starts with a bond already parted, so its barrier may be only a later part's.", "r²SCAN+rVV10": -1.82, "HSE06-D3(BJ)": -1.88, "rev-vdW-DF2": -1.33, "RPBE": 1.7, "ωB97M-V": -1.81}, {"member": "hydroxylated β-Ga₂O₃(010), with 5.8 terminal OH and 5.8 bridging OH per nm²", "note": "Its own record lists a doubt. Its saddle is very loose, or another motion's.", "r²SCAN+rVV10": -1.41, "HSE06-D3(BJ)": -1.29, "rev-vdW-DF2": -0.94, "RPBE": 2.09, "ωB97M-V": -1.52}], "agreement": {"margin": 0.03, "all methods but RPBE": {"on_each_member's_sign": {"agree": 5, "disagree": 0}, "on_each_pair's_order": {"agree": 6, "disagree": 2, "too_close_to_tell": 2}}, "all methods": {"on_each_member's_sign": {"agree": 0, "disagree": 5}, "on_each_pair's_order": {"agree": 4, "disagree": 4, "too_close_to_tell": 2}}, "HSE06-D3(BJ) against r²SCAN+rVV10": {"on_each_member's_sign": {"agree": 5, "disagree": 0}, "on_each_pair's_order": {"agree": 7, "disagree": 2, "too_close_to_tell": 1}, "mean_difference": 0.008, "mean_absolute_difference_as_percent_of_the_mean_size": 6.8, "mean_absolute_difference_in_changes_between_members_as_percent_of_their_mean_size": 65.4}, "rev-vdW-DF2 against r²SCAN+rVV10": {"on_each_member's_sign": {"agree": 5, "disagree": 0}, "on_each_pair's_order": {"agree": 7, "disagree": 0, "too_close_to_tell": 3}, "mean_difference": 0.426, "mean_absolute_difference_as_percent_of_the_mean_size": 29.1, "mean_absolute_difference_in_changes_between_members_as_percent_of_their_mean_size": 28.0}, "ωB97M-V against r²SCAN+rVV10": {"on_each_member's_sign": {"agree": 4, "disagree": 0}, "on_each_pair's_order": {"agree": 5, "disagree": 0, "too_close_to_tell": 1}, "mean_difference": -0.075, "mean_absolute_difference_as_percent_of_the_mean_size": 5.3, "mean_absolute_difference_in_changes_between_members_as_percent_of_their_mean_size": 36.2}, "RPBE against r²SCAN+rVV10": {"on_each_member's_sign": {"agree": 0, "disagree": 5}, "on_each_pair's_order": {"agree": 5, "disagree": 4, "too_close_to_tell": 1}, "mean_difference": 3.3, "mean_absolute_difference_as_percent_of_the_mean_size": 225.4, "mean_absolute_difference_in_changes_between_members_as_percent_of_their_mean_size": 169.2}}}, {"quantity": "the adsorption energy, in eV", "methods_and_checks": ["Plane-wave PAW DFT on slabs in the DFT code, with no zero-point terms. A learned potential proposed the structures, r²SCAN+rVV10 converged them, and any other method is a single point on those. This sort of step missed our check against measurements. Against 4 measured apparent activation energies, of silanes with silica's OH and of water with Al–CH₃, with zero-point terms added, r²SCAN+rVV10 was off by 0.27 eV on average (31% of their mean size), and too low in 2. On the same structures the error was 0.26 eV (30%) in HSE06-D3(BJ), 0.28 eV (33%) in rev-vdW-DF2, 0.48 eV (56%) in RPBE. Of 5 differences over 0.3 eV between those cases, r²SCAN+rVV10 had the right sign in 3, and was off by 0.45 eV (55%) on average. One reference was measured in supercritical CO₂, and one is our slope through two measured rates. No barrier of a metal precursor, or on a nitride, was checked. As a rough test of energies, one molecule's ligand exchanges in r²SCAN+rVV10 released this share of a whole cycle's measured heat, which includes the film's condensation: 72% for Al₂O₃. RPBE has no dispersion term, so can put a state that dispersion binds, as it does a large adsorbed molecule, far too high. The methods' agreement is therefore also counted without it."], "members": [{"member": "amorphous InGaZnO₄ with 6.9 OH per nm²", "note": "Its own record lists a doubt. It lies at whichever site of one amorphous patch its own search chose, so a difference from another member can be that of their sites.", "r²SCAN+rVV10": -1.97, "HSE06-D3(BJ)": -1.94, "rev-vdW-DF2": -1.59, "RPBE": 1.14, "ωB97M-V": -2.0}, {"member": "hydroxylated bixbyite In₂O₃(111), with 3.4 bridging OH per nm²", "note": "Its own record lists a doubt. Its largest rise ends at a product far above its lowest.", "r²SCAN+rVV10": -2.03, "HSE06-D3(BJ)": -2.07, "rev-vdW-DF2": -1.48, "RPBE": 1.29, "ωB97M-V": -2.14}, {"member": "hydroxylated rutile SnO₂(110), with 4.7 terminal OH and 4.7 bridging OH per nm²", "note": "Its own record lists a doubt.", "r²SCAN+rVV10": -1.52, "HSE06-D3(BJ)": -1.57, "rev-vdW-DF2": -1.15, "RPBE": 1.25}, {"member": "hydroxylated wurtzite ZnO(0001), with 5.6 bridging OH per nm²", "note": "Its own record lists a doubt. Its path starts with a bond already parted, so its barrier may be only a later part's.", "r²SCAN+rVV10": -2.82, "HSE06-D3(BJ)": -2.96, "rev-vdW-DF2": -2.19, "RPBE": 0.85, "ωB97M-V": -2.83}, {"member": "hydroxylated β-Ga₂O₃(010), with 5.8 terminal OH and 5.8 bridging OH per nm²", "note": "Its own record lists a doubt.", "r²SCAN+rVV10": -2.37, "HSE06-D3(BJ)": -2.14, "rev-vdW-DF2": -1.73, "RPBE": 1.41, "ωB97M-V": -2.48}], "agreement": {"margin": 0.03, "all methods but RPBE": {"on_each_member's_sign": {"agree": 5, "disagree": 0}, "on_each_pair's_order": {"agree": 9, "disagree": 1}}, "all methods": {"on_each_member's_sign": {"agree": 0, "disagree": 5}, "on_each_pair's_order": {"agree": 5, "disagree": 5}}, "HSE06-D3(BJ) against r²SCAN+rVV10": {"on_each_member's_sign": {"agree": 5, "disagree": 0}, "on_each_pair's_order": {"agree": 10, "disagree": 0}, "mean_difference": 0.006, "mean_absolute_difference_as_percent_of_the_mean_size": 4.6, "mean_absolute_difference_in_changes_between_members_as_percent_of_their_mean_size": 27.3}, "rev-vdW-DF2 against r²SCAN+rVV10": {"on_each_member's_sign": {"agree": 5, "disagree": 0}, "on_each_pair's_order": {"agree": 9, "disagree": 1}, "mean_difference": 0.514, "mean_absolute_difference_as_percent_of_the_mean_size": 24.0, "mean_absolute_difference_in_changes_between_members_as_percent_of_their_mean_size": 26.3}, "ωB97M-V against r²SCAN+rVV10": {"on_each_member's_sign": {"agree": 4, "disagree": 0}, "on_each_pair's_order": {"agree": 6, "disagree": 0}, "mean_difference": -0.065, "mean_absolute_difference_as_percent_of_the_mean_size": 2.8, "mean_absolute_difference_in_changes_between_members_as_percent_of_their_mean_size": 13.1}, "RPBE against r²SCAN+rVV10": {"on_each_member's_sign": {"agree": 0, "disagree": 5}, "on_each_pair's_order": {"agree": 5, "disagree": 5}, "mean_difference": 3.33, "mean_absolute_difference_as_percent_of_the_mean_size": 155.5, "mean_absolute_difference_in_changes_between_members_as_percent_of_their_mean_size": 86.0}}}, {"quantity": "the reaction energy, in eV", "methods_and_checks": ["Plane-wave PAW DFT on slabs in the DFT code, with no zero-point terms. A learned potential proposed the structures, r²SCAN+rVV10 converged them, and any other method is a single point on those. This sort of step missed our check against measurements. Against 4 measured apparent activation energies, of silanes with silica's OH and of water with Al–CH₃, with zero-point terms added, r²SCAN+rVV10 was off by 0.27 eV on average (31% of their mean size), and too low in 2. On the same structures the error was 0.26 eV (30%) in HSE06-D3(BJ), 0.28 eV (33%) in rev-vdW-DF2, 0.48 eV (56%) in RPBE. Of 5 differences over 0.3 eV between those cases, r²SCAN+rVV10 had the right sign in 3, and was off by 0.45 eV (55%) on average. One reference was measured in supercritical CO₂, and one is our slope through two measured rates. No barrier of a metal precursor, or on a nitride, was checked. As a rough test of energies, one molecule's ligand exchanges in r²SCAN+rVV10 released this share of a whole cycle's measured heat, which includes the film's condensation: 72% for Al₂O₃. RPBE has no dispersion term, so can put a state that dispersion binds, as it does a large adsorbed molecule, far too high. The methods' agreement is therefore also counted without it."], "members": [{"member": "amorphous InGaZnO₄ with 6.9 OH per nm²", "note": "Its own record lists a doubt. It lies at whichever site of one amorphous patch its own search chose, so a difference from another member can be that of their sites.", "r²SCAN+rVV10": -1.08, "HSE06-D3(BJ)": -1.2, "rev-vdW-DF2": -0.96, "RPBE": 0.58, "ωB97M-V": -1.13}, {"member": "hydroxylated bixbyite In₂O₃(111), with 3.4 bridging OH per nm²", "note": "Its own record lists a doubt. Its largest rise ends at a product far above its lowest.", "r²SCAN+rVV10": -1.14, "HSE06-D3(BJ)": -1.38, "rev-vdW-DF2": -0.99, "RPBE": 0.29, "ωB97M-V": -1.12}, {"member": "hydroxylated rutile SnO₂(110), with 4.7 terminal OH and 4.7 bridging OH per nm²", "note": "Its own record lists a doubt.", "r²SCAN+rVV10": -0.88, "HSE06-D3(BJ)": -1.04, "rev-vdW-DF2": -0.61, "RPBE": 0.66}, {"member": "hydroxylated wurtzite ZnO(0001), with 5.6 bridging OH per nm²", "note": "Its own record lists a doubt. Its path starts with a bond already parted, so its barrier may be only a later part's.", "r²SCAN+rVV10": -0.86, "HSE06-D3(BJ)": -1.07, "rev-vdW-DF2": -0.73, "RPBE": 0.47, "ωB97M-V": -0.83}, {"member": "hydroxylated β-Ga₂O₃(010), with 5.8 terminal OH and 5.8 bridging OH per nm²", "note": "Its own record lists a doubt.", "r²SCAN+rVV10": -1.33, "HSE06-D3(BJ)": -1.34, "rev-vdW-DF2": -0.98, "RPBE": 0.73, "ωB97M-V": -1.42}], "agreement": {"margin": 0.03, "all methods but RPBE": {"on_each_member's_sign": {"agree": 5, "disagree": 0}, "on_each_pair's_order": {"agree": 6, "disagree": 1, "too_close_to_tell": 3}}, "all methods": {"on_each_member's_sign": {"agree": 0, "disagree": 5}, "on_each_pair's_order": {"agree": 3, "disagree": 5, "too_close_to_tell": 2}}, "HSE06-D3(BJ) against r²SCAN+rVV10": {"on_each_member's_sign": {"agree": 5, "disagree": 0}, "on_each_pair's_order": {"agree": 8, "disagree": 1, "too_close_to_tell": 1}, "mean_difference": -0.148, "mean_absolute_difference_as_percent_of_the_mean_size": 14.0, "mean_absolute_difference_in_changes_between_members_as_percent_of_their_mean_size": 45.8}, "rev-vdW-DF2 against r²SCAN+rVV10": {"on_each_member's_sign": {"agree": 5, "disagree": 0}, "on_each_pair's_order": {"agree": 6, "disagree": 0, "too_close_to_tell": 4}, "mean_difference": 0.204, "mean_absolute_difference_as_percent_of_the_mean_size": 19.3, "mean_absolute_difference_in_changes_between_members_as_percent_of_their_mean_size": 50.0}, "ωB97M-V against r²SCAN+rVV10": {"on_each_member's_sign": {"agree": 4, "disagree": 0}, "on_each_pair's_order": {"agree": 5, "disagree": 0, "too_close_to_tell": 1}, "mean_difference": -0.0225, "mean_absolute_difference_as_percent_of_the_mean_size": 4.3, "mean_absolute_difference_in_changes_between_members_as_percent_of_their_mean_size": 29.3}, "RPBE against r²SCAN+rVV10": {"on_each_member's_sign": {"agree": 0, "disagree": 5}, "on_each_pair's_order": {"agree": 4, "disagree": 5, "too_close_to_tell": 1}, "mean_difference": 1.6, "mean_absolute_difference_as_percent_of_the_mean_size": 151.6, "mean_absolute_difference_in_changes_between_members_as_percent_of_their_mean_size": 140.8}}}]}